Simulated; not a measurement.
{"material": "amorphous Si₂Ta₂O₉ on monolayer MoTe₂", "family": "amorphous insulators on monolayer channels", "design": {"channel": "MoTe2", "host": "Si", "guest": "Ta", "share": 0.5, "nitrogen": 0}, "what": "one periodic stack of amorphous Si₂Ta₂O₉ and monolayer MoTe₂, with two interfaces", "formula": "Mo12Ta22H8O103Si22Te24", "method": "A stack is periodic, with one perfect trigonal prismatic sheet of 12 formula units between the two faces of a film of the insulator. The film was melted and quenched alone by the learned potential PET-MAD, with every mass set to 25 u, and four hydrogens on each face, which extra anions balance (two H₂O in an oxide). Restraints kept it within 21 Å, the anions apart, and each hydrogen on an anion near its face. That potential, with D3's dispersion, laid the sheet on the film and set the stack's height. Then r²SCAN+rVV10 relaxed its atoms for up to about eight steps at Γ, and r²SCAN at one other k-point lined up the sheet and the film's middle by the potentials at their atoms. The insulator's edges are medians over 6 cells of the glass alone, which PET-MAD quenched and r²SCAN relaxed. They are from PBE0 with 1/ε∞ of exact exchange, in one snapshot of PET-MAD's zero-point and 300 K vibrations. The sheet is cut from the 2H crystal, as r²SCAN+rVV10 relaxes that. Its edges are the free sheet's in HSE06, each moved as spin–orbit coupling moves r²SCAN's. The code is our DFT code, but for the crystal, the spin–orbit shifts and the glass's ε∞, which are VASP's.", "check_against_measurements": {"summary": "This method failed its check, against 20 barriers for holes by photoemission on MoS₂ and WS₂ of one or more layers. A change of insulator was 1.31 eV off (root mean square), where 0.5 was allowed and predicting no change gives 1.28. The values were 1.0 eV off, and the worst, one each of TiO₂ and ZnO, 2.5 eV. Three changes of channel on silica were 0.95 eV off, against 0.57. Six conduction edges by internal photoemission were from 0.4 eV too low to 1.4 eV too high. These figures are from before hydrogen was tethered to the anions in the melt. The channel's gap, which the barrier for electrons subtracts, is unchecked, as are the density, the permittivity and the bonds.", "properties": {}}, "caveats": ["The barriers rest on the dipoles of the film's faces, which the potential and the assumed amount of hydrogen set, and the standard errors leave that out. The potential feels no long-range field, and nothing keeps a film unpolarised. So a stack's barriers are for the film's middle, between faces whose own can differ by 2 eV. An insulator that is grown on a sheet may meet it quite differently, and its screening of the sheet's gap isn't included.", "A stack has a gap if r²SCAN gives it over 0.3 eV at its one k-point. The others are averaged in, and the mean is unsound if they are the majority.", "By our own rule, a cell is partly crystallised if its cations' strongest Bragg peak is over half a perfect crystal's. Glassy ones have 0.15 to 0.4 of it, and some lie between.", "The hybrid's gaps of these glasses can miss those of real films by about 2 eV either way. Silica's is 9.9 eV against a measured 8.9 (Afanas'ev and Stesmans, 2000).", "The quick quench leaves defects in some films, such as molecules of water, or silicon with under four anions."], "against_photoemission": "This very pair wasn't compared. In the check's SiO₂ on multilayer MoTe₂, the insulator's conduction edge over the channel's valence edge is 0.28 eV below one group's measured value. This design may miss by another amount.", "this_stack": {"electron_barrier_ev": 0.384, "hole_barrier_ev": 4.998, "r2scan_gap_at_one_k_point_ev": 0.688}, "mean_of_all_stacks": {"electron_barrier_ev": 0.762, "hole_barrier_ev": 4.623, "percent_with_a_gap": 93.75}, "partly_crystallised": false, "strongest_bragg_peak_of_the_cations": 0.212, "closest_pair_across_without_hydrogen": {"atoms": "Te–O", "angstrom": 3.11}, "hydrogens_on_no_anion": 0, "quench_ps": 13.8, "structure_from_learned_potential": {"lattice_angstrom": [[12.271, 0.0, 0.0], [-6.135, 10.627, 0.0], [0.0, 0.0, 27.939]], "sites_fractional": [["Mo", 0.1718, 0.6688, 0.0677], ["Te", 0.8383, 0.3354, 0.0026], ["Te", 0.8384, 0.3347, 0.1313], ["Mo", 0.3403, 0.0027, 0.0675], ["Te", 0.0043, 0.6668, 0.0038], ["Te", 0.0047, 0.6685, 0.1318], ["Mo", 0.171, 0.1694, 0.067], ["Te", 0.8391, 0.8352, 0.0029], ["Te", 0.8376, 0.8354, 0.132], ["Mo", 0.338, 0.5027, 0.0663], ["Te", 0.0042, 0.1681, 0.0025], ["Te", 0.0048, 0.1693, 0.1311], ["Mo", 0.505, 0.8362, 0.0671], ["Te", 0.1709, 0.5027, 0.0023], ["Te", 0.1723, 0.5017, 0.1312], ["Mo", 0.5045, 0.3354, 0.0666], ["Te", 0.1726, 0.0026, 0.0044], ["Te", 0.1731, 0.0025, 0.131], ["Mo", 0.672, 0.6692, 0.0672], ["Te", 0.3375, 0.3351, 0.0022], ["Te", 0.3375, 0.3362, 0.1301], ["Mo", 0.8377, 0.0019, 0.0671], ["Te", 0.5061, 0.6699, 0.0027], ["Te", 0.5043, 0.6687, 0.1311], ["Mo", 0.6717, 0.1687, 0.0671], ["Te", 0.3376, 0.8349, 0.003], ["Te", 0.3391, 0.8361, 0.132], ["Mo", 0.8379, 0.5012, 0.0674], ["Te", 0.5052, 0.1685, 0.0026], ["Te", 0.5055, 0.1703, 0.1315], ["Mo", 0.0042, 0.8346, 0.0676], ["Te", 0.6722, 0.5026, 0.0027], ["Te", 0.6701, 0.5011, 0.1311], ["Mo", 0.0051, 0.3356, 0.0668], ["Te", 0.6718, 0.0021, 0.0026], ["Te", 0.6709, 0.002, 0.1316], ["O", 0.0218, 0.4443, 0.5967], ["Ta", 0.3108, 0.8292, 0.3359], ["O", 0.0884, 0.3021, 0.6479], ["O", 0.6625, 0.5524, 0.3711], ["O", 0.0083, 0.3217, 0.3536], ["O", 0.7281, 0.8909, 0.4859], ["O", 0.4315, 0.3683, 0.328], ["O", 0.0756, 0.359, 0.5218], ["Ta", 0.1344, 0.3796, 0.5873], ["O", 0.8011, 0.9222, 0.7829], ["O", 0.8267, 0.4145, 0.7733], ["O", 0.2213, 0.8345, 0.701], ["Ta", 0.8171, 0.7754, 0.7781], ["O", 0.7559, 0.3096, 0.328], ["O", 0.4268, 0.2463, 0.7233], ["O", 0.3694, 0.7552, 0.6156], ["Ta", 0.1085, 0.2264, 0.373], ["Ta", 0.8773, 0.8196, 0.4879], ["Ta", 0.1427, 0.8305, 0.7634], ["O", 0.8125, 0.3113, 0.5482], ["O", 0.3671, 0.9583, 0.5709], ["Ta", 0.4954, 0.5157, 0.3643], ["O", 0.9966, 0.7889, 0.5967], ["O", 0.5569, 0.0818, 0.3326], ["O", 0.9775, 0.749, 0.5046], ["O", 0.6204, 0.6086, 0.232], ["Si", 0.1316, 0.0606, 0.2823], ["O", 0.033, 0.8298, 0.9178], ["O", 0.3594, 0.5608, 0.4875], ["O", 0.1888, 0.1481, 0.4076], ["O", 0.4555, 0.759, 0.529], ["O", 0.8675, 0.9073, 0.6325], ["O", 0.8044, 0.731, 0.4311], ["Ta", 0.9607, 0.5251, 0.8138], ["O", 0.3534, 0.3144, 0.6396], ["O", 0.5347, 0.2564, 0.2876], ["Si", 0.8857, 0.4283, 0.5859], ["O", 0.5431, 0.8972, 0.4438], ["O", 0.2032, 0.955, 0.4477], ["Si", 0.0102, 0.7012, 0.5558], ["Ta", 0.5851, 0.9997, 0.3872], ["O", 0.1641, 0.3395, 0.4406], ["O", 0.2549, 0.5639, 0.4087], ["O", 0.249, 0.3079, 0.73], ["Ta", 0.8076, 0.3947, 0.7038], ["Ta", 0.9543, 0.2035, 0.693], ["O", 0.0372, 0.1132, 0.7096], ["Si", 0.5105, 0.1779, 0.7304], ["O", 0.9216, 0.331, 0.4414], ["Si", 0.677, 0.2139, 0.5268], ["O", 0.8061, 0.4003, 0.6337], ["Si", 0.3305, 0.2833, 0.5834], ["O", 0.5317, 0.205, 0.7883], ["Si", 0.8837, 0.0698, 0.7987], ["Ta", 0.3254, 0.7958, 0.5537], ["O", 0.078, 0.9147, 0.2975], ["O", 0.08, 0.0634, 0.2291], ["O", 0.4149, 0.0726, 0.4889], ["O", 0.0275, 0.9157, 0.3867], ["O", 0.2893, 0.5223, 0.5828], ["O", 0.7066, 0.6115, 0.804], ["Ta", 0.4577, 0.5755, 0.5522], ["O", 0.7664, 0.6601, 0.6299], ["O", 0.5326, 0.6624, 0.6067], ["O", 0.4291, 0.3559, 0.2337], ["O", 0.6914, 0.1708, 0.413], ["Si", 0.6581, 0.2835, 0.4266], ["O", 0.2832, 0.1485, 0.2826], ["O", 0.6424, 0.8436, 0.2631], ["Si", 0.9929, 0.7778, 0.8629], ["O", 0.647, 0.2559, 0.7046], ["O", 0.8984, 0.1117, 0.5129], ["O", 0.4753, 0.8382, 0.3466], ["O", 0.1944, 0.2632, 0.5685], ["O", 0.343, 0.1643, 0.5646], ["O", 0.5823, 0.4819, 0.6783], ["O", 0.9342, 0.6245, 0.8617], ["O", 0.1815, 0.0082, 0.7493], ["O", 0.8799, 0.1581, 0.7562], ["O", 0.326, 0.9072, 0.2833], ["O", 0.5439, 0.6815, 0.4106], ["O", 0.821, 0.8001, 0.551], ["O", 0.1197, 0.8473, 0.8314], ["Si", 0.3308, 0.9497, 0.4545], ["O", 0.0123, 0.9789, 0.4724], ["O", 0.3905, 0.4384, 0.4179], ["O", 0.558, 0.2635, 0.3843], ["O", 0.8324, 0.0962, 0.8482], ["O", 0.2291, 0.3937, 0.3429], ["O", 0.595, 0.6523, 0.5082], ["O", 0.7525, 0.7831, 0.3424], ["Si", 0.7521, 0.0098, 0.5221], ["Si", 0.3614, 0.8898, 0.7246], ["O", 0.4365, 0.4133, 0.5559], ["O", 0.9345, 0.3506, 0.7003], ["Ta", 0.4605, 0.3119, 0.801], ["O", 0.7258, 0.7081, 0.7184], ["O", 0.8163, 0.5545, 0.7025], ["O", 0.9648, 0.7936, 0.7528], ["O", 0.5642, 0.1783, 0.5643], ["Ta", 0.5476, 0.7546, 0.469], ["O", 0.4244, 0.8051, 0.7097], ["O", 0.4904, 0.6256, 0.3202], ["Ta", 0.9927, 0.2503, 0.4715], ["O", 0.4767, 0.4477, 0.7667], ["Si", 0.7621, 0.9512, 0.6309], ["O", 0.031, 0.1047, 0.805], ["O", 0.825, 0.0925, 0.6528], ["O", 0.387, 0.9507, 0.4005], ["Si", 0.8651, 0.7893, 0.6054], ["Ta", 0.1649, 0.5061, 0.3516], ["O", 0.8892, 0.8099, 0.8433], ["O", 0.0173, 0.4369, 0.8426], ["O", 0.1501, 0.798, 0.3591], ["O", 0.3184, 0.8818, 0.7802], ["O", 0.9705, 0.144, 0.4144], ["O", 0.2433, 0.6504, 0.3148], ["O", 0.0779, 0.6483, 0.7726], ["O", 0.6375, 0.8604, 0.6612], ["O", 0.907, 0.7002, 0.3481], ["O", 0.0755, 0.1251, 0.3192], ["Si", 0.1152, 0.0066, 0.4289], ["Ta", 0.1593, 0.1433, 0.7595], ["Si", 0.7212, 0.6009, 0.6832], ["Si", 0.2943, 0.476, 0.442], ["O", 0.3078, 0.8302, 0.4864], ["O", 0.6775, 0.0856, 0.5109], ["Ta", 0.4676, 0.7261, 0.6606], ["O", 0.1475, 0.7122, 0.5587], ["O", 0.7065, 0.9709, 0.3616], ["O", 0.5384, 0.3769, 0.8614], ["O", 0.4054, 0.5622, 0.6874], ["O", 0.2916, 0.2158, 0.812], ["O", 0.6402, 0.2781, 0.483], ["Si", 0.5998, 0.228, 0.3319], ["Si", 0.4164, 0.2799, 0.2822], ["O", 0.7827, 0.4178, 0.4139], ["O", 0.7229, 0.9599, 0.5761], ["Ta", 0.4091, 0.4065, 0.6993], ["Ta", 0.8827, 0.3714, 0.3766], ["O", 0.4569, 0.0368, 0.7112], ["Si", 0.4196, 0.0975, 0.5467], ["Si", 0.0424, 0.8303, 0.3461], ["O", 0.0167, 0.5283, 0.3619], ["Ta", 0.6162, 0.8093, 0.3241], ["O", 0.9043, 0.5554, 0.56], ["Si", 0.7852, 0.6942, 0.3738], ["H", 0.705, 0.6283, 0.239], ["H", 0.4932, 0.4452, 0.2337], ["H", 0.9903, 0.0114, 0.2255], ["H", 0.6183, 0.6849, 0.2403], ["H", 0.5693, 0.3381, 0.8832], ["H", 0.1008, 0.9156, 0.9166], ["H", 0.7153, 0.5959, 0.8371], ["H", 0.8668, 0.1852, 0.8536]]}, "structure_after_r2scan": {"lattice_angstrom": [[12.271, 0.0, 0.0], [-6.135, 10.627, 0.0], [0.0, 0.0, 27.939]], "sites_fractional": [["Mo", 0.1412, 0.6342, 0.0692], ["Te", 0.8075, 0.299, 0.0038], ["Te", 0.8076, 0.2986, 0.1339], ["Mo", 0.3123, 0.9655, 0.0693], ["Te", 0.9734, 0.6301, 0.0045], ["Te", 0.9739, 0.6317, 0.1337], ["Mo", 0.1403, 0.1354, 0.0691], ["Te", 0.808, 0.7984, 0.0037], ["Te", 0.8079, 0.7992, 0.1334], ["Mo", 0.3091, 0.4653, 0.0687], ["Te", 0.9733, 0.1323, 0.004], ["Te", 0.9716, 0.132, 0.1326], ["Mo", 0.4724, 0.7974, 0.0688], ["Te", 0.141, 0.4664, 0.0049], ["Te", 0.1411, 0.4655, 0.1326], ["Mo", 0.4706, 0.2961, 0.0691], ["Te", 0.1436, 0.9683, 0.0075], ["Te", 0.1419, 0.9648, 0.1319], ["Mo", 0.6413, 0.6342, 0.0688], ["Te", 0.3068, 0.2988, 0.0039], ["Te", 0.3053, 0.2982, 0.1335], ["Mo", 0.8075, 0.9644, 0.0684], ["Te", 0.4746, 0.6325, 0.0041], ["Te", 0.4742, 0.6321, 0.1333], ["Mo", 0.6416, 0.1344, 0.0689], ["Te", 0.3073, 0.7986, 0.0041], ["Te", 0.3084, 0.7986, 0.1341], ["Mo", 0.809, 0.4642, 0.0691], ["Te", 0.475, 0.1326, 0.0043], ["Te", 0.4751, 0.1328, 0.1341], ["Mo", 0.9718, 0.7956, 0.0687], ["Te", 0.6402, 0.4645, 0.0054], ["Te", 0.6403, 0.4648, 0.1322], ["Mo", 0.9721, 0.2982, 0.0687], ["Te", 0.6402, 0.9655, 0.0048], ["Te", 0.6404, 0.9653, 0.1327], ["O", 0.0385, 0.4612, 0.5977], ["Ta", 0.3204, 0.8481, 0.3371], ["O", 0.091, 0.3012, 0.6456], ["O", 0.6667, 0.5685, 0.3733], ["O", 0.0147, 0.3419, 0.3559], ["O", 0.7489, 0.9123, 0.4866], ["O", 0.4345, 0.3833, 0.3337], ["O", 0.0825, 0.3746, 0.5234], ["Ta", 0.148, 0.3906, 0.5886], ["O", 0.8064, 0.9197, 0.7813], ["O", 0.8221, 0.4058, 0.7705], ["O", 0.2199, 0.8362, 0.6956], ["Ta", 0.8217, 0.7722, 0.7756], ["O", 0.7684, 0.3399, 0.3304], ["O", 0.4289, 0.2442, 0.7201], ["O", 0.3826, 0.7664, 0.6079], ["Ta", 0.1066, 0.2391, 0.374], ["Ta", 0.8942, 0.8343, 0.487], ["Ta", 0.143, 0.8274, 0.7594], ["O", 0.8283, 0.3203, 0.5484], ["O", 0.3753, 0.9681, 0.5679], ["Ta", 0.4991, 0.5327, 0.3676], ["O", 0.0018, 0.7938, 0.5943], ["O", 0.5743, 0.1098, 0.3318], ["O", 0.9929, 0.7614, 0.5017], ["O", 0.6293, 0.6061, 0.2457], ["Si", 0.1404, 0.0791, 0.2842], ["O", 0.0293, 0.8076, 0.9158], ["O", 0.326, 0.5304, 0.5005], ["O", 0.1936, 0.1653, 0.4073], ["O", 0.4563, 0.7628, 0.5193], ["O", 0.8682, 0.9048, 0.6302], ["O", 0.8111, 0.7458, 0.4318], ["Ta", 0.9631, 0.5198, 0.808], ["O", 0.3547, 0.3138, 0.6384], ["O", 0.5446, 0.2838, 0.2904], ["Si", 0.9012, 0.44, 0.5853], ["O", 0.5644, 0.9289, 0.4431], ["O", 0.2211, 0.9812, 0.4471], ["Si", 0.0188, 0.709, 0.5531], ["Ta", 0.6018, 0.0241, 0.3845], ["O", 0.1638, 0.3462, 0.4412], ["O", 0.2585, 0.5772, 0.4159], ["O", 0.2552, 0.312, 0.7294], ["Ta", 0.8092, 0.3927, 0.7015], ["Ta", 0.9598, 0.2029, 0.6932], ["O", 0.0461, 0.116, 0.7081], ["Si", 0.5122, 0.1751, 0.7263], ["O", 0.931, 0.3507, 0.4445], ["Si", 0.6904, 0.2264, 0.5282], ["O", 0.8157, 0.4094, 0.6315], ["Si", 0.3402, 0.2921, 0.5818], ["O", 0.5352, 0.1994, 0.7841], ["Si", 0.8892, 0.0662, 0.7981], ["Ta", 0.3327, 0.8063, 0.5492], ["O", 0.0843, 0.9328, 0.2999], ["O", 0.1062, 0.0922, 0.23], ["O", 0.4341, 0.0894, 0.4874], ["O", 0.0345, 0.929, 0.3901], ["O", 0.307, 0.5286, 0.5934], ["O", 0.7196, 0.6026, 0.7995], ["Ta", 0.4623, 0.5783, 0.5488], ["O", 0.7716, 0.6574, 0.6274], ["O", 0.5474, 0.6803, 0.6001], ["O", 0.424, 0.3736, 0.2389], ["O", 0.7073, 0.1944, 0.4127], ["Si", 0.6692, 0.3025, 0.4289], ["O", 0.2916, 0.1647, 0.2901], ["O", 0.6483, 0.8552, 0.2631], ["Si", 0.9969, 0.7679, 0.8603], ["O", 0.6478, 0.2547, 0.6995], ["O", 0.9154, 0.1271, 0.5184], ["O", 0.4886, 0.8617, 0.3461], ["O", 0.2078, 0.2776, 0.5643], ["O", 0.3532, 0.174, 0.5618], ["O", 0.5877, 0.4775, 0.6747], ["O", 0.9381, 0.6149, 0.8572], ["O", 0.1887, 0.0099, 0.7482], ["O", 0.8859, 0.1563, 0.7558], ["O", 0.3342, 0.9255, 0.2847], ["O", 0.5499, 0.7066, 0.4102], ["O", 0.8238, 0.7975, 0.548], ["O", 0.1222, 0.8387, 0.8275], ["Si", 0.3453, 0.9695, 0.4526], ["O", 0.028, 0.9978, 0.4751], ["O", 0.4003, 0.4632, 0.4236], ["O", 0.5683, 0.2824, 0.3871], ["O", 0.8363, 0.0872, 0.848], ["O", 0.2352, 0.4103, 0.3479], ["O", 0.5902, 0.6569, 0.502], ["O", 0.7607, 0.8007, 0.3441], ["Si", 0.7691, 0.0267, 0.5249], ["Si", 0.3596, 0.8871, 0.7185], ["O", 0.4534, 0.4225, 0.5565], ["O", 0.9367, 0.3486, 0.6984], ["Ta", 0.4719, 0.3116, 0.7997], ["O", 0.7275, 0.7045, 0.7157], ["O", 0.8217, 0.5546, 0.7013], ["O", 0.9694, 0.7988, 0.7478], ["O", 0.5759, 0.187, 0.5652], ["Ta", 0.5738, 0.7882, 0.4678], ["O", 0.4178, 0.7991, 0.7021], ["O", 0.4966, 0.6409, 0.3222], ["Ta", 0.998, 0.2649, 0.4743], ["O", 0.4869, 0.4461, 0.7641], ["Si", 0.7639, 0.9498, 0.6314], ["O", 0.0379, 0.1032, 0.8034], ["O", 0.8291, 0.0903, 0.6537], ["O", 0.4011, 0.9725, 0.3986], ["Si", 0.8671, 0.7878, 0.6032], ["Ta", 0.1747, 0.5253, 0.3569], ["O", 0.8958, 0.8036, 0.8394], ["O", 0.0283, 0.4348, 0.8323], ["O", 0.1599, 0.8171, 0.3605], ["O", 0.3195, 0.8763, 0.7744], ["O", 0.969, 0.157, 0.4158], ["O", 0.256, 0.6681, 0.3196], ["O", 0.0736, 0.6446, 0.7652], ["O", 0.6395, 0.8592, 0.6616], ["O", 0.9147, 0.7159, 0.3499], ["O", 0.0765, 0.1395, 0.32], ["Si", 0.1268, 0.0261, 0.4299], ["Ta", 0.1684, 0.1456, 0.7589], ["Si", 0.7252, 0.5981, 0.681], ["Si", 0.2918, 0.4824, 0.4477], ["O", 0.3162, 0.8455, 0.4821], ["O", 0.6925, 0.0991, 0.5116], ["Ta", 0.4709, 0.7233, 0.6553], ["O", 0.1566, 0.722, 0.5554], ["O", 0.7199, 0.9924, 0.3588], ["O", 0.546, 0.3774, 0.8594], ["O", 0.4197, 0.5655, 0.685], ["O", 0.3025, 0.218, 0.8101], ["O", 0.6534, 0.2929, 0.4855], ["Si", 0.6125, 0.2553, 0.3334], ["Si", 0.4208, 0.2991, 0.2862], ["O", 0.7917, 0.4392, 0.4178], ["O", 0.7262, 0.964, 0.5767], ["Ta", 0.416, 0.4062, 0.6984], ["Ta", 0.8923, 0.3937, 0.3801], ["O", 0.4572, 0.0346, 0.7061], ["Si", 0.4326, 0.1094, 0.5455], ["Si", 0.0498, 0.8469, 0.3478], ["O", 0.0308, 0.551, 0.3694], ["Ta", 0.6239, 0.8242, 0.3237], ["O", 0.9153, 0.5628, 0.5568], ["Si", 0.7912, 0.7088, 0.3743], ["H", 0.6956, 0.6165, 0.2243], ["H", 0.4953, 0.4605, 0.2371], ["H", 0.0202, 0.0578, 0.2199], ["H", 0.6242, 0.6825, 0.242], ["H", 0.5519, 0.3608, 0.8926], ["H", 0.0822, 0.8965, 0.9216], ["H", 0.7255, 0.589, 0.8331], ["H", 0.8714, 0.1738, 0.8576]]}, "definitions": "The barrier for holes is the channel's valence edge less the insulator's, and that for electrons is the insulator's conduction edge less the channel's. By our own rule, the glass's valence edge passes over one filled level for every 20 anions, which in oxides usually puts it 0.2 to 0.7 eV under the highest, and with nitrogen can put it further. Its conduction edge passes over up to as many empty levels that are spread over fewer than ten atoms.", "run_times": ["r²SCAN and HSE06 on the channel in our DFT code, 2 runs (3 to 12 atoms): 17 to 235 s each on 16 vCPUs (AMD EPYC, Intel Xeon).", "melt, quench and vibrations of the glass with PET-MAD, 6 runs (104 atoms): 1,718 to 2,191 s each on 4 vCPUs (AMD EPYC).", "r²SCAN relaxation of the glass in our DFT code, 6 runs (104 atoms): 182 to 539 s each on 16 vCPUs (AMD EPYC, Intel Xeon).", "levels of the glass in our DFT code, once with HSE06 and twice with dielectric-dependent PBE0, 6 runs (104 atoms): 229 to 577 s each on 16 vCPUs (AMD EPYC, Intel Xeon).", "melt and quench of the film with PET-MAD, 16 runs (155 atoms): 921 to 2,681 s each on 4 vCPUs (AMD EPYC, Intel Xeon).", "relaxation of the sheet on the film with PET-MAD and D3, 16 runs (191 atoms): 321 to 770 s each on 4 vCPUs (AMD EPYC, Intel Xeon).", "r²SCAN+rVV10 relaxation of the stack in our DFT code, 16 runs (191 atoms): 99 to 500 s each on 16 vCPUs (AMD EPYC, Intel Xeon)."]}